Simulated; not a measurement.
{"film": "amorphous In₂O₃", "defect": "one Cl in place of an O", "series": "Cl atoms in place of O in amorphous In₂O₃, from site to site", "method": "Plane-wave PAW DFT in our DFT code, at the one k-point (¼, ¼, ¼) and at the film's own fixed lattice. r²SCAN found the structures, with the middle of a smooth cutoff at 330 eV in the searches and then at 540 eV. HSE06, DD-PBE0 and HISS are single points at those structures, at 510 eV. DD-PBE0 has 1/ε∞ = 0.243 of exact exchange, by the film's calculated ε∞, and HISS is a double range-separated hybrid. An even number of electrons was relaxed without spin, and then tested for a lower magnetic state in r²SCAN, but not in the hybrids. \"HSE06, relaxed\" is no single point, but has each structure converged again in HSE06. At each charge DFT relaxed starting structures about the site. Where a first round of those gave a form of the wanted sort, with an even number of electrons, a learned potential proposed more. The lowest form of that sort was taken, which needn't be the lowest in the cell. Where hops were searched, it then settled, step by step, into any lower minimum that it reaches with its charge kept, either over less than 0.2 eV or, if that minimum is no hop away, by a way no higher than its lowest hop. The film wasn't annealed about it. At +1 it's the ion Cl⁻ at the chosen O's site, or within 2.5 Å of it. At −1, r²SCAN searched for a form that traps two further electrons on metals, of which one lies within 4.2 Å of that site or of the ion. Where there is none, or the level (+1/−1) lies over the conduction edge, it's a shallow donor as far as this search shows, and any such trap is at most metastable. Its starts had the ion at or beside its site, so that form and level are for an ion that has had no time to diffuse away. Parting into a neutral vacancy and a distant ion is often lower, and is estimated apart, where both were calculated. That adds the vacancy's formation energy to that of the added ion that is its cell's lowest in r²SCAN, with no interaction or barrier. Charge 0 wasn't searched, since all three traps of one electron that we tested gave it to the band in a larger cell. A formation energy has the Fermi level at the same method's conduction edge, counts Cl from ½Cl₂ and O from ½O₂ at rest, and has Kumagai and Oba's correction for a charge's images. A level (q/q′) is the Fermi level at which those charges' lowest forms tie. Unless they say otherwise, levels are counted from the same method's conduction edge in the perfect cell, with its atoms at rest, so a positive one is in the band. The valence edge is that cell's highest filled level, and a level under it means that the holes would rather be in the band. Two charges' forms may lie at different places, and what is calculated from both then includes the energy of that move. The edges are from a 2×2×2 mesh through Γ. Electrons that spread over more than a quarter of the atoms are the band's, and give no value. Atoms' charges and spins, lengths and harmonic wavenumbers are r²SCAN's, the last with all but the defect's own atoms held. A free energy adds the ideal gases, those atoms' modes and an O₂'s spin states, less the chosen O's three modes for each O of the film that those atoms include or replace, and no other change in the film's vibrations or edges. To see whether the glass itself had relaxed, each of r²SCAN's forms was undone and relaxed, which can miss a gain. A form one hop away wasn't, and may include one. It's the end of a hop that was recorded, and others may end lower. In, Ga and Zn count as bonded to O, F or N within 2.65, 2.35 and 2.5 Å, and to Cl within 0.35 more. Two anions are bonded within 2.1 Å, or 2.3 with Cl. A metal's count of O leaves out an added O₂. Its bond to O is broken or made if it passes that length by 0.15 Å on both sides. Coordinates are in Å from the middle of the defect's anions, or from the O that has most of a lone hole, as are a form's distances to the chosen site and to other forms. The film's change leaves out any atom that is added or taken out, with its bonds.", "film's_making": "The film is modelled by 7 cubic, periodic and stoichiometric cells of 180 atoms, with no surface and no hydrogen of their own. A learned potential cooled each from a melt, at 30 K/ps from 1,900 to 700 K, at no pressure. Most compositions were cooled more slowly, but those like this one then tend to crystallise. 5 more of this film's cells were dropped for beginning to crystallise. r²SCAN relaxed the cells to zero pressure, though a cube keeps a shear stress of about 1 GPa, and aged them: it put a vacancy (neutral, and +2) or a proton at each O, or a hydride beside each metal atom, relaxed, undid that and relaxed again, and kept any form that was over 0.04 eV lower with no O–O or metal–metal bond. A wider search can still find lower ones. A sputtered or ALD film isn't made so, and its structure may differ.", "known_errors": "At 30 sites of ten such defects in three compositions, r²SCAN's search was repeated with up to twice the starts and other random shakes. Of their 55 forms, 51 kept their energy within 0.05 eV. The other four differed by 0.3 to 0.5 eV (20 to 35% of r²SCAN's mean gap), two each way, so a search can miss a lower form. The two that fell were among the five traps beside F or Cl, so the level (+1/−1) may well be too high, there by 0.15 eV. In cells four times as large, relaxed again in r²SCAN at the lower cutoff and with no new search, 55 formation energies moved by 0.13 eV, and 39 levels by 0.12 (root mean squares; both about 9% of that gap). Those of charged added O, of two holes and of two trapped electrons moved by up to 0.5. At the same structures, 16 r²SCAN levels differed in VASP by 0.04 eV, and 47 formation energies by 0.08 (root mean squares; 3 and 6% of that gap). At 15 sites this defect's formation energy at +1 was higher there, by 0.13 eV (9%) on average, for a reason that we haven't traced. From each method's conduction edge, 27 two-electron levels of added O, and of N, F or Cl in an O's place, lay on average 0.60 eV higher in r²SCAN than in the RPA with G₀W₀'s edge, and 0.42 higher in HSE06 (20 and 14% of G₀W₀'s gap). DD-PBE0's and HISS's differed from the RPA's by 2 and 4% of it (root mean squares).", "lab_check": "No energy or level of this defect in an amorphous film was compared with a measurement, so those and their trends with composition are unchecked. In crystals, the enthalpies of making ZnCl₂, GaCl₃ and InCl₃ from their metals' oxides and Cl₂, with O₂ given off, were compared with measured ones, at 298 K and with r²SCAN's harmonic modes. HSE06's were 0.06 eV off for each Cl (a root mean square; 25% of these small enthalpies), within our bar of 0.2 eV, r²SCAN's 28%, DD-PBE0's 24% and HISS's 9%. HSE06's changes between metals were off by 12% of the measured changes, within our bar of 50%. None has dispersion, which would lower these open crystals, so errors may cancel there. HSE06's gap of amorphous InGaZnO₄ is 21% under measured ones, and DD-PBE0's and HISS's are 8 to 9% over.", "cell": {"atoms": "In72 O108", "side_Å": 13.45, "film's_density_g/cm³": 6.77}, "site": "cell 6, site 162 (In4), an O that was chosen at random, apart from its cell's others", "that_O_in_the_perfect_film": {"its_metals_(and_how_many_O_each_has)": "In at 2.06 Å (5 O), In at 2.13 Å (6 O), In at 2.21 Å (5 O), In at 2.44 Å (6 O)", "Bader_charge_e": -1.27, "electron's_potential_energy_over_the_mean_at_O_eV": -0.27, "atoms_within_3.5_Å_of_it_xyz": "O 0.00 0.00 0.00; In 1.27 -0.73 -1.44; In -1.63 0.36 -1.33; In -1.08 -1.31 1.40; In 1.55 1.29 1.38; O 2.75 0.40 -0.26; O -2.45 -1.56 -0.34; O 0.86 -0.13 2.80; O -0.64 -0.85 -2.83; O 0.56 -2.56 1.57; O -2.33 2.05 -0.12; O -0.72 2.01 -2.40; O -2.10 0.20 2.43; O 0.00 2.31 2.27"}, "cell's_gap_eV": {"r²SCAN": 0.92, "HSE06": 1.88, "DD-PBE0": 2.5, "HISS": 2.83, "HSE06, relaxed": 1.95}, "calculated_static_permittivity_in_the_correction": 15.9, "charges": [{"charge": "+1", "starting_structures": "25", "it_is": "a chloride ion", "its_anions": [{"atom": "Cl", "its_metals_(and_how_many_O_each_has)": "In at 2.48 Å (4 O), In at 2.53 Å (5 O), In at 2.68 Å (4 O), In at 2.82 Å (5 O)", "Bader_charge_e": -0.63}], "from_the_chosen_site_Å": 0.32, "film's_change": {"furthest_move": "In by 0.73 Å", "move_over_0.5_Å": "2 In and 2 O", "bonds_broken": "3 In–O", "bonds_made": "1 In–O"}, "atoms_within_3.5_Å_xyz": "Cl 0.00 0.00 0.00; In 1.85 -0.90 -1.40; In -1.90 -0.12 -1.66; In -1.46 -1.80 1.35; In 1.68 1.44 1.74; O 2.83 0.31 -0.04; O -0.22 2.10 2.26; O -2.81 1.34 -0.45; O 0.38 -2.68 1.59; O -2.14 -0.14 2.38; O -2.54 -1.91 -0.47; O -1.04 1.67 -2.56; O 1.13 -0.11 3.05; O -0.86 -1.22 -3.09", "its_own_atoms'_wavenumbers_cm⁻¹": [285, 243, 164], "formation_energy_eV": {"r²SCAN": 1.42, "HSE06": 1.46, "DD-PBE0": 1.75, "HISS": 1.74, "HSE06, relaxed": 1.49}, "of_which_the_images'_correction_in_r²SCAN_eV": 0.07, "to_add_for_a_free_energy_eV": {"against": "1 bar of Cl₂ and 0.2 bar of O₂", "100 °C": -0.03}}, {"charge": "−1", "starting_structures": "38, of which 38 shared their charge with a band, or had no bond to hold it", "no_form": "r²SCAN found none here, and the hybrids weren't tried."}], "levels_from_the_conduction_edge_eV": "None was found: in r²SCAN no form kept further electrons at the defect, so there it's probably a shallow donor.", "formation_energy_of_this_site's_bare_vacancy,_before_any_settling_elsewhere,_by_charge_eV": {"0": {"r²SCAN": 3.31, "HSE06": 3.09, "DD-PBE0": 3.1, "HISS": 3.59}}, "energy_of_filling_it_from_½Cl₂,_with_electrons_at_the_conduction_edge_eV": {"from charge 0 to +1": {"r²SCAN": -1.88, "HSE06": -1.63, "DD-PBE0": -1.35, "HISS": -1.85}}, "if_it_parts_into_that_vacancy_and_a_distant_ion": {"added_ions_compared_in_this_cell": 1, "formation_energy_of_the_lowest_at_−1_eV": {"r²SCAN": -0.17, "HSE06": -0.04, "DD-PBE0": -0.32, "HISS": -0.71, "HSE06, relaxed": -0.06}, "its_sum_with_the_neutral_vacancy's_eV": {"r²SCAN": 3.14, "HSE06": 3.05, "DD-PBE0": 2.78, "HISS": 2.88}, "level_(+1/−1)_with_that_sum,_from_the_conduction_edge_eV": {"r²SCAN": 0.86, "HSE06": 0.79, "DD-PBE0": 0.51, "HISS": 0.57}, "note": "The bare vacancy is shallow in r²SCAN, so the band may take its electrons."}, "note_on_the_runs": "A run of rough relaxations has up to four, with the time of all and the steps of the longest.", "run_times": ["rough r²SCAN relaxations of a search, in our DFT code, 25 runs (180 atoms): 129 to 1,918 s each on 4 vCPUs (AMD EPYC, Intel Xeon).", "relaxations with a learned potential, and not DFT (180 atoms): 6 s on one shared H100.", "r²SCAN relaxation and single point, in our DFT code, 2 runs (180 atoms): 617 to 662 s each on 8 vCPUs (Intel Xeon).", "single points in HSE06, DD-PBE0, HISS, with the search for lower states, in our DFT code (180 atoms): 69 s on one H100.", "HSE06 relaxation and single point, in our DFT code (180 atoms): 38 s on one H100.", "r²SCAN force constants by finite differences, in our DFT code, 2 runs (180 atoms): 284 to 352 s each on 8 vCPUs (AMD EPYC).", "the molecule Cl₂ in each method, with its modes, in our DFT code (2 atoms): 307 s on 8 vCPUs (Intel Xeon).", "the molecule O₂ in each method, in our DFT code (2 atoms): 53 s on one H200.", "rough r²SCAN relaxations of a search, in our DFT code (180 atoms): 38 s on 8 vCPUs (AMD EPYC).", "r²SCAN relaxation and single point, in our DFT code (180 atoms): 14 s on one H200.", "single points in HSE06, DD-PBE0, HISS, with the search for lower states, in our DFT code (180 atoms): 45 s on one H200.", "HSE06 relaxation and single point, in our DFT code (180 atoms): 21 s on one H200.", "single points in r²SCAN, HSE06, DD-PBE0, HISS, with the search for lower states, in our DFT code (180 atoms): 143 s on one H200.", "single points in HSE06, with the search for lower states, in our DFT code (180 atoms): 47 s on one H200."]}